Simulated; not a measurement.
{"molecule": "GeH2(CO)", "what": "The cross section and rate for the ionisation of carbonyldihydridogermanium by electrons, with its polarisability, in the gas", "formula": "CH2GeO", "ligands": {"CO": "carbonyl"}, "about": "Each species is calculated as one molecule in vacuum, in its lowest form found. Molecules are chosen to fill series, and some have never been made.", "series": ["The ions of MH2(CO), in the gas", "The ions of GeH2L (L neutral), in the gas"], "method": {"structure": "The lowest form found of the neutral, a singlet, from starts that the learned potential OrbMol-v2 proposed. It was relaxed in ωB97X-D3(BJ), in PySCF.", "cross_section": "The binary-encounter-Bethe (BEB) model of Kim and Rudd (Phys. Rev. A 50, 3954), a formula with no fitted constant, on the binding and kinetic energies of Hartree–Fock orbitals from PySCF 2.15.1. Those are in def2-TZVP. The level with the largest share (96%) of the orbital that ωB97X-D3(BJ)'s ion lacks is moved to ωB97M-V's vertical ionisation energy, as is any that lies above that, and the others keep Hartree–Fock's energies, which are often too deep. The rates depend strongly on those levels, so they're rougher than the peak. It's the total over all the ions that a collision gives, but leaves out excitation followed by autoionisation. Orbitals of like energies are listed together. Atoms beyond Ne have that basis uncontracted, and SBKJC core potentials, after Huo and Kim (Chem. Phys. Lett. 319, 576). Ionisation from those cores is left out.", "on_G₀W₀'s_levels": "The same sum, on ωB97X-D3(BJ)'s orbitals in that basis, with their binding energies from PySCF's G₀W₀ (density-fitted, by analytic continuation), and with no level moved. Each estimates a band of the photoelectron spectrum, without spin–orbit coupling, though beyond about 20 eV a real band often breaks up into satellites. Levels that DFT puts deeper than 40 eV only keep DFT's energies, and are marked so. A level's make-up is Löwdin's, in the free atoms' orbitals.", "dipole_and_polarisability": "ωB97M-V without its VV10 term, in PySCF, with all electrons in x2c-TZVPPall and diffuse functions. The polarisability is the electronic part alone, from the dipole in small static fields."}, "checks_against_measurements": ["On 13 measured peak cross sections of main-group molecules (etchants, CO2 and halides of Si, Ga, Ge and Sn), BEB on Hartree–Fock's levels is off by a mean of 1.54 Å² (20.6%), and it misses the limits that were set beforehand (20% in values, 50% in their differences, and 85% of those with the right sign). Its mean signed error is -9.8%, and its largest is 3.71 Å². Its differences between related molecules are 38% off, and 10 of the 11 that are clearly not zero have the right sign. On those 13, BEB on G₀W₀'s levels is off by 22.7%, and misses the limits too. On 7 more (alcohols, oxides of nitrogen and C2H2), which are too few to judge, the two are off by 12.5% and 20.6%, or 16.1% and 19.5% with a rough value for SiMe4.", "The rates, and the cross sections away from the peak, aren't checked.", "On 240 measured photoelectron bands up to 20 eV, of 50 small closed-shell molecules with no metal (matched in order), G₀W₀ is off by a mean of 0.24 eV (1.6%) and at most 1.0 eV, which passes the limit of 3% that was set beforehand. On 58 measured first bands of closed shells, many with heavy atoms, G₀W₀ is off by a mean of 0.15 eV (1.3%) and at most 0.5 eV, which passes the limit of 3% that was set beforehand. Radicals' aren't checked.", "On 16 measured polarisabilities (of hydrides, halides, three metallocenes and OsO4), ωB97M-V is off by a mean of 0.31 Å³ (3.6%), which passes the limit of 6% that was set beforehand, as do its trends. It had no case like this one, so this counts as unchecked."], "vertical_ionisation_energy_eV": {"ωB97M-V": 9.04, "PBE0-D3(BJ)": 9.07, "r²SCAN-D4": 9.12, "B2GP-PLYP-D3(BJ)": 9.01, "CCSD(T)": 9.06}, "Hartree–Fock_orbitals_[binding_eV,kinetic_eV,electrons]": [[8.9, 13.0, 2, "moved to the ionisation energy"], [11.9, 14.2, 2], [15.0, 27.3, 2], [18.6, 53.5, 4], [20.9, 36.7, 2], [23.4, 58.9, 2], [42.5, 78.5, 2], [310.8, 436.2, 2], [563.4, 794.4, 2]], "BEB_cross_section_Å²": {"10 eV": 0.256, "12 eV": 0.794, "15 eV": 1.81, "20 eV": 3.33, "30 eV": 5.45, "50 eV": 6.9, "70 eV": 7.07, "100 eV": 6.71, "200 eV": 5.18, "500 eV": 3.0, "1000 eV": 1.81}, "its_peak": {"eV": 65, "Å²": 7.08}, "BEB_rate_coefficient_for_Maxwellian_electrons_m³_per_s": {"kT = 2 eV": {"value": 3.9e-16, "with_the_methods'_highest_and_lowest_ionisation_energies": [3.7e-16, 4e-16]}, "kT = 3 eV": {"value": 2.5e-15, "with_the_methods'_highest_and_lowest_ionisation_energies": [2.4e-15, 2.5e-15]}, "kT = 5 eV": {"value": 1.3e-14, "with_the_methods'_highest_and_lowest_ionisation_energies": [1.3e-14, 1.3e-14]}, "kT = 10 eV": {"value": 5.8e-14, "with_the_methods'_highest_and_lowest_ionisation_energies": [5.7e-14, 5.8e-14]}}, "on_G₀W₀'s_levels": {"G₀W₀_levels_[binding_eV,kinetic_eV,electrons,make-up]": [[9.0, 14.6, 2, "56% Ge 4p, 20% Ge 4s"], [11.5, 14.8, 2, "56% H 1s, 38% Ge 4p"], [13.9, 30.2, 2, "24% H 1s, 23% C 2s"], [17.3, 54.5, 4, "68% O 2p, 29% C 2p"], [18.6, 47.4, 2, "43% O 2p, 21% Ge 4s"], [20.3, 46.6, 2, "25% O 2p, 25% C 2s"], [36.3, 79.7, 2, "57% O 2s"], [284.1, 435.4, 2, "99% C 1s", "DFT's"], [526.6, 793.7, 2, "100% O 1s", "DFT's"]], "BEB_cross_section_Å²": {"10 eV": 0.245, "12 eV": 0.818, "15 eV": 1.91, "20 eV": 3.57, "30 eV": 5.9, "50 eV": 7.46, "70 eV": 7.63, "100 eV": 7.24, "200 eV": 5.59, "500 eV": 3.23, "1000 eV": 1.95}, "its_peak": {"eV": 65, "Å²": 7.65}, "BEB_rate_coefficient_for_Maxwellian_electrons_m³_per_s": {"kT = 2 eV": 3.9e-16, "kT = 3 eV": 2.6e-15, "kT = 5 eV": 1.4e-14, "kT = 10 eV": 6.2e-14}, "agreement": "Its first level, at 9.04 eV, is within 1% of ωB97M-V's vertical ionisation energy. Its peak is 8% above that on Hartree–Fock's levels, and its rate at kT = 3 eV is 4% above theirs."}, "in_ωB97M-V": {"dipole_moment_D": 0.95, "mean_polarisability_Å³": 8.22}, "atoms_in_ωB97X-D3(BJ)_Å": "Ge 0.000 0.000 0.000; H 1.353 -0.810 -0.094; H 0.673 1.289 0.618; C 0.006 -0.660 1.948; O -0.132 -1.062 2.992", "run_times": ["ωB97X-D3(BJ) relaxations of a neutral species, with its vibrations, and its single points in four functionals and with spin–orbit coupling, and its ions at that structure, its Hartree–Fock orbitals and its dipole in small fields, in PySCF (5 atoms): 159 s on 4 vCPUs (AMD EPYC).", "ωB97X-D3(BJ) single points of a neutral and its cation, with the neutral's Hartree–Fock orbitals and G0W0 levels, in PySCF (5 atoms): 28 s on 4 vCPUs (Intel Xeon)."]}